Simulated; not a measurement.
{"formula": "C9H24CoNP2S", "space_group": "P-1", "property": "effective masses", "method": {"name": "r²SCAN+rVV10 without spin–orbit coupling or phonons, as the bare bands' conductivity masses, averaged over each edge's carriers at 300 K", "program": "The DFT code and BoltzTraP2 26.3.1"}, "notes": ["A carrier's mass is the harmonic mean over directions.", "The distance to the next band is the least at one k-point, among the states within 0.1 eV of the edge.", "A density-of-states mass gives the effective density of states at 300 K, and can lie under the conductivity mass where a band isn't parabolic.", "Values are capped at 50 mₑ. A heavier mass is only rough, and the interpolation's noise can make it far too light.", "Coordinates of k are in the reciprocal axes of the conventional cell.", "The remaining notes are on the crystal's structure and ground state.", "In a crystal of molecules, the gap in r²SCAN+rVV10 was typically 35 to 45% narrower than by G₀W₀ in our tests."], "caution": "Some of these results are doubtful; see the notes after them.", "structure": {"cell": {"a": 8.132, "b": 8.436, "c": 11.076, "alpha": 102.88, "beta": 101.53, "gamma": 105.92}, "sites": [["N", "2i", 0.1861, 0.4753, 0.0423], ["H", "2i", 0.0627, 0.9384, 0.8355], ["H", "2i", 0.0719, 0.4878, 0.6133], ["H", "2i", 0.1044, 0.1456, 0.0924], ["H", "2i", 0.0989, 0.8156, 0.945], ["H", "2i", 0.0974, 0.1943, 0.4099], ["H", "2i", 0.1719, 0.7157, 0.6594], ["H", "2i", 0.2029, 0.5981, 0.7726], ["H", "2i", 0.2139, 0.685, 0.4512], ["H", "2i", 0.2428, 0.4107, 0.4854], ["H", "2i", 0.2188, 0.0129, 0.6859], ["H", "2i", 0.2564, 0.2287, 0.6831], ["H", "2i", 0.3055, 0.2672, 0.3766], ["H", "2i", 0.3103, 1.0011, 0.1609], ["H", "2i", 0.326, 0.0886, 0.575], ["H", "2i", 0.3766, 0.8552, 0.433], ["H", "2i", 0.3677, 0.1062, 0.9421], ["H", "2i", 0.3877, 0.3374, 0.2003], ["H", "2i", 0.4083, 0.7568, 0.9801], ["H", "2i", 0.419, 0.0616, 0.3274], ["H", "2i", 0.4327, 0.6786, 0.4671], ["H", "2i", 0.4294, 0.3317, 0.9633], ["H", "2i", 0.4544, 0.4827, 0.8109], ["H", "2i", 0.4559, 0.8861, 0.7807], ["H", "2i", 0.4786, 0.4944, 0.6572], ["Co", "2i", 0.2646, 0.5917, 0.2239], ["C", "2i", 0.0014, 0.8291, 0.8679], ["C", "2i", 0.0964, 0.3905, 0.9389], ["C", "2i", 0.1085, 0.6068, 0.6914], ["C", "2i", 0.1932, 0.3039, 0.3966], ["C", "2i", 0.3116, 0.124, 0.6722], ["C", "2i", 0.3285, 0.7143, 0.4119], ["C", "2i", 0.433, 0.0168, 0.2309], ["C", "2i", 0.4491, 0.4774, 0.2419], ["C", "2i", 0.4729, 0.2197, 0.9429], ["P", "2i", 0.0901, 0.3713, 0.2642], ["P", "2i", 0.4722, 0.8111, 0.2103], ["S", "2i", 0.0415, 0.7273, 0.2027]], "relaxed_in": "r²SCAN+rVV10", "starting_structure": "a measured one from the Crystallography Open Database"}, "values": {"electron_mass_mₑ": 2.1, "electron_masses_by_direction_mₑ": {"at 7° from b": 1.3, "at 18° from the normal to the bc plane": 1.6, "normal to the ab plane": 46}, "electron_density_of_states_mass_mₑ": 2.9, "effective_density_of_conduction_states_at_300_K_per_cm3": 1.2e+20, "conduction_bottom_at": "zone-boundary point k = (0, 0, 0.5)", "distance_to_the_next_conduction_band_eV": 0.07, "hole_mass_mₑ": "over 50", "hole_masses_by_direction_mₑ": {"along b": 21, "at 17° from a": "over 50", "at 8° from the normal to the ab plane": "over 50"}, "hole_density_of_states_mass_mₑ": 16, "effective_density_of_valence_states_at_300_K_per_cm3": 1.6e+21, "valence_top_at": "zone-boundary point k = (0.5, −0.5, 0)", "distance_to_the_next_valence_band_eV": 0.11}, "ground_state": {"method": "r²SCAN+rVV10", "program": "dft", "energy_above_hull_meV_per_atom": 123, "magnetic_order": "none"}, "notes_on_the_results": {"notes": ["Holes, whose edge lies at the zone-boundary point k = (0.5, −0.5, 0): 21.3 mₑ along b, 690 at 17° from a and 1200 at 8° from the normal to the ab plane, with a harmonic mean of 61. Their density-of-states mass, with all bands and valleys, is 16.1 mₑ. At the edge's own wavevector, the next band lies 0.16 eV lower. Among the states within 0.1 eV of the edge, that vertical distance falls to about 0.11 eV.", "HSE06 puts the conduction bottom at Γ, so the electrons' masses may differ from these.", "The remaining notes are on the crystal's structure and ground state.", "Its volume ends 5% smaller than in the measured structure from which it began. The calculation leaves out thermal and zero-point expansion."], "on_the_method": {"known_error": "We have no test on crystals of molecules or on bands as narrow as its holes', whose masses depend strongly on the functional, and whose real carriers often hop as small polarons."}}, "run_times": {"this_property": ["r²SCAN+rVV10 single point with band energies, 6 runs (76 atoms, 18 k-points): from 16 s (bands at 2 k-points) to 2.2 min (bands at 320 k-points) on 16 vCPUs, summing to 5.8 min.", "BoltzTraP2, band interpolation and Boltzmann transport (76 atoms, 6 bands, 336 irreducible k-points): 5 s on 4 vCPUs (Intel Xeon).", "Together these used 93 vCPU-minutes."]}}